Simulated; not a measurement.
{"formula": "B6O", "space_group": "R-3m", "property": "surface energy and band edges", "of": {"face": "(0 0 0 1)", "terminations": ["O, with 3 B at 0.23 Å beneath it as cut", "3 B, with 3 B at 1.33 Å beneath it as cut"]}, "method": {"name": "r²SCAN on a slab, with HSE06 for the band edges that are marked so", "program": "dft", "known_error": "In our tests on ten faces, ionisation energies were on average 0.4 eV off in HSE06 and 0.8 in r²SCAN, and up to 1.1 and 1.7 too low (MgO), and seven faces' affinities 0.3 and 0.4 eV off on average, and up to 0.9 and 1.2; the surface energy is untested."}, "notes": ["The band edges are the crystal's own, and leave out the face's states in the gap, which either side may hold.", "The cut breaks 36.0 B–B (1.78 to 1.81 Å) bonds per nm², for the two new faces together.", "The slab's two sides differ, so its energy and stress are their means, and any pair of numbers is in the order of the terminations.", "The slab is bare and stoichiometric. A learned potential (PET-OMat) chose its cut and starting positions, from which r²SCAN relaxed it, with its middle held. A reconstruction may have been missed.", "The remaining notes are on the crystal's structure and ground state.", "The gap in r²SCAN is typically 20 to 30% too narrow, by our tests."], "structure": {"cell": {"a": 5.372, "c": 12.28}, "sites": [["B", "18h", 0.1105, 0.8895, 0.3875], ["B", "18h", 0.1581, 0.8419, 0.1404], ["O", "6c", 0, 0, 0.1218]], "relaxed_in": "r²SCAN", "starting_structure": "a measured one from the Crystallography Open Database", "slab": {"atoms": 70, "thickness_A": 20.5, "surface_cell": {"a": 5.37, "b": 5.37, "gamma": 120.0}}}, "values": {"mean_surface_energy_J_per_m2": 3.33, "ionisation_energy_eV": [5.57, 7.41], "electron_affinity_eV": [3.45, 5.28], "ionisation_energy_hse06_eV": [5.9, 7.81], "electron_affinity_hse06_eV": [3.1, 5.0], "filled_surface_states_above_valence_top_eV": 0.86, "mean_tensile_surface_stress_averaged_over_directions_N_per_m": 1.6, "outer_atoms_move_out_from_slab_middle_A": [{"O": 0.03}, {"B": {"least": -0.33, "greatest": 0.16}}]}, "ground_state": {"method": "r²SCAN", "program": "dft", "energy_above_hull_meV_per_atom": 0, "magnetic_order": "none"}, "run_times": {"this_property": ["The learned potential PET-OMat, first guess at the structure, which DFT may not use (14 atoms): 8 s on 4 vCPUs (Intel Xeon).", "The learned potential PET-OMat, screening and relaxations of candidate slabs, 3 runs (at most 128 atoms): from 2.0 min (1 face) to 5.5 min (12 faces) on 16 vCPUs, summing to 9.9 min.", "r²SCAN relaxation in a fixed cell, 7 runs (cell with vacuum): from 11 s (42 atoms, 16 k-points, 6 steps) to 38 s (70 atoms, 64 k-points, 4 steps) on 16 vCPUs (AMD EPYC), summing to 2.1 min.", "r²SCAN single point, 8 runs: from 13 s (70 atoms, 16 k-points, cell with vacuum) to 38 s (70 atoms, 121 k-points, cell with vacuum) on 16 vCPUs (AMD EPYC), summing to 2.9 min.", "r²SCAN single point, 7 runs: from 7 s (14 atoms, 96 k-points) to 30 s (42 atoms, 16 k-points, cell with vacuum) on 4 vCPUs (AMD EPYC), summing to 2.0 min.", "HSE06 single point with band energies (14 atoms, 108 k-points, bands at 2 k-points): 12 s on 16 vCPUs (AMD EPYC).", "r²SCAN single point with band energies, 2 runs (14 atoms, bands at 1 k-point): 5 s (4×4×4 k-mesh) and 6 s (108 k-points) on 4 vCPUs (AMD EPYC).", "r²SCAN single point with band energies, 2 runs (70 atoms, 16 k-points, cell with vacuum): 34 s (bands at 24 k-points) and 40 s (bands at 28 k-points) on 16 vCPUs (AMD EPYC).", "HSE06 single point, 3 runs (42 atoms, cell with vacuum): from 79 s (9 k-points) to 3.0 min (16 k-points) on 16 vCPUs (AMD EPYC), summing to 6.8 min.", "Together these used 6.3 vCPU-hours.", "These runs were for 3 cuts of its faces together."]}}